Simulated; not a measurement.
{"formula": "ZnCN2", "space_group": "I-42d", "property": "lattice thermal conductivity", "of": {"temperature_K": 300}, "method": {"name": "the phonons' Boltzmann equation with three-phonon, four-phonon and isotope scattering, and wave-like tunnelling between branches, on forces from r²SCAN", "program": "The DFT code, phono3py 4.13 and FourPhonon 1.3, with our own scripts for the force constants", "known_error": "In our test of r²SCAN near 300 K on 44 crystals that are bonded in three dimensions, it lay typically 13% above single crystals' measured values and 50% above polycrystals', and one in ten was off by a factor of 2."}, "notes": ["The conductivity is a mean over directions, for the perfect lattice as it is at 0 K, whether or not that survives to this temperature.", "The force constants were fitted to the forces in 86 randomly displaced supercells, with Born charges found by perturbation theory with r²SCAN.", "The strongest bonds set the cubic forces' share, which says little of a loosely held atom.", "The carriers' medians are weighted by the heat that each mode carries, and that of the free path needn't be the product of the other two. These medians follow whichever modes still carry the heat, so more scattering can raise them.", "Branches are counted from the lowest at each wavevector.", "The phonons' mesh has 450 wavevectors, and a listed mode's share of the heat is that of all its equivalent wavevectors together. The modes nearest Γ also stand for the longer waves that the mesh misses, so their shares, and those of the lowest frequencies, depend on the mesh. The four-phonon rates are sampled at random, so the lifetime and share of a mode that is scattered mostly that way can be far off.", "Tunnelling between branches is in the conductivity, and is left out of the shares of the heat and of the medians. Tunnelling isn't calculated again for any figure in grains, with one isotope or without four-phonon scattering.", "The grains' walls are taken to scatter every phonon.", "Wavevectors q are in the reciprocal axes of the conventional cell.", "The remaining notes are on the crystal's structure and ground state.", "The gap in r²SCAN is typically 20 to 30% too narrow, by our tests."], "caution": "The crystal's structure or ground state is in some doubt; see the notes after the results.", "values": {"conductivity_W_per_m_K": 6.4, "conductivity_by_axis_W_per_m_K": {"a": 6.0, "b": 6.0, "c": 7.2}, "isotopically_pure_conductivity_W_per_m_K": 6.5, "conductivity_in_100_nm_grains_W_per_m_K": 4.1, "lattice_thermal_diffusivity_mm2_per_s": 3.0, "isochoric_heat_capacity_MJ_per_m3_K": 2.1, "heat_carriers": {"median_free_path_nm": 45, "median_speed_km_per_s": 2.4, "median_lifetime_ps": 18, "percent_of_heat_capacity_that_carries_half_the_heat": 1.2}, "frequency_below_which_heat_is_carried_cm-1": {"50%": 53, "90%": 123}, "percent_of_heat_by_frequency_cm-1": {"0 to 20": 7, "20 to 40": 30, "40 to 60": 21, "60 to 80": 18, "80 to 100": 7, "100 to 120": 6, "120 to 140": 4, "140 to 160": 2, "160 to 180": 1, "over 180": 4}, "percent_of_heat_by_branch": {"1": 27, "2": 33, "3": 11, "4": 9, "5": 3, "6": 3, "7 to 48": 14}, "modes_that_carry_the_most_heat": [{"branch": 2, "at": "q = (1/5, 0, 0)", "equivalent_wavevectors": 4, "frequency_cm-1": 21, "speed_km_per_s": 2.8, "lifetime_ps": 150, "percent_of_heat": 6.8}, {"branch": 3, "at": "q = (1/5, 0, 0)", "equivalent_wavevectors": 4, "frequency_cm-1": 37, "speed_km_per_s": 4.8, "lifetime_ps": 40, "percent_of_heat": 5.3}, {"branch": 2, "at": "q = (1/5, 0, 1/9)", "equivalent_wavevectors": 8, "frequency_cm-1": 29, "speed_km_per_s": 2.7, "lifetime_ps": 55, "percent_of_heat": 3.7}, {"branch": 1, "at": "q = (1/5, 0, 0)", "equivalent_wavevectors": 4, "frequency_cm-1": 20, "speed_km_per_s": 2.5, "lifetime_ps": 97, "percent_of_heat": 3.6}, {"branch": 1, "at": "q = (1/5, 0, 1/9)", "equivalent_wavevectors": 8, "frequency_cm-1": 25, "speed_km_per_s": 2.4, "lifetime_ps": 49, "percent_of_heat": 2.6}, {"branch": 4, "at": "q = (1/5, 0, 1/9)", "equivalent_wavevectors": 8, "frequency_cm-1": 69, "speed_km_per_s": 6.1, "lifetime_ps": 7.6, "percent_of_heat": 2.6}, {"branch": 2, "at": "q = (1/5, 1/5, 0)", "equivalent_wavevectors": 4, "frequency_cm-1": 29, "speed_km_per_s": 2.5, "lifetime_ps": 69, "percent_of_heat": 2.1}, {"branch": 2, "at": "q = (2/5, 1/5, 1/9)", "equivalent_wavevectors": 16, "frequency_cm-1": 48, "speed_km_per_s": 2.4, "lifetime_ps": 24, "percent_of_heat": 2.0}], "heat_capacity_weighted_anharmonic_linewidth_percent_of_frequency": 2.3, "cubic_forces_at_classical_thermal_displacements_percent_of_harmonic": 16, "four_phonon_percent_of_heat_carrying_phonons_scattering": 31, "tunnelling_percent_of_conductivity": 7}, "structure": {"cell": {"a": 8.785, "c": 5.412}, "sites": [["Zn", "8d", 0.0464, 0.25, 0.125], ["C", "8d", 0.5686, 0.25, 0.125], ["N", "16e", 0.0724, 0.6913, 0.4201]], "relaxed_in": "r²SCAN", "starting_structure": "a measured one from the Crystallography Open Database"}, "ground_state": {"method": "r²SCAN", "program": "dft", "energy_above_hull_meV_per_atom": 0, "magnetic_order": "none"}, "notes_on_the_results": {"notes": ["The conductivity would be 49% higher without four-phonon scattering, and unchanged in the relaxation-time approximation.", "Our own correction for the longest sound waves, which phono3py's mesh samples poorly, gives 14% of the conductivity.", "A separate calculation of its harmonic spectrum, by frozen waves, found no imaginary mode at its own wavevectors.", "The remaining notes are on the crystal's structure and ground state.", "Learned potentials relaxed some other structures of this formula and put them higher, and DFT didn't calculate them, so one may still be lower."]}, "run_times": {"this_property": ["Drawing of randomly displaced supercells: 2 s on 4 vCPUs (Intel Xeon).", "r²SCAN single point, 34 runs: from 23 s (48 atoms, 2×2×2 k-mesh) to 76 s (80 atoms, 2 k-points) on 4 vCPUs, summing to 24 min.", "r²SCAN single point, 56 runs: from 8 s (64 atoms, 6 k-points) to 41 s (80 atoms, 2×2×2 k-mesh) on 16 vCPUs, summing to 18 min.", "r²SCAN DFPT permittivity and Born charges with their ground state (16 atoms, 45 k-points, 96-point k-mesh for the field's response in a reduced basis): 1.7 min on 16 vCPUs (Intel Xeon).", "phono3py and FourPhonon, phonon Boltzmann transport with three-phonon scattering and randomly sampled four-phonon processes, after a fit of force constants to given forces (16 atoms, 450 three-phonon q-points): 5.0 min on 16 vCPUs (AMD EPYC).", "Together these used 8.1 vCPU-hours."]}}